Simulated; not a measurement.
{"formula": "Hf5Fe4Ni", "space_group": "P4/mmm", "property": "electric field gradients and quadrupole couplings", "method": {"name": "r²SCAN", "program": "our DFT code", "known_error": "In our tests on 74 crystals, none a known magnet or with a U, 83 quadrupole couplings lay typically 10% from the measured ones, but small ones can be far off, and in four salts with nearly degenerate d orbitals Fe's Mössbauer splittings were mostly 1.6 to 3 times too large."}, "notes": ["The gradients are for atoms at rest. Vzz is the tensor's principal value of largest size. A coupling is the size of eQVzz/h, for the isotope's tabulated quadrupole moment Q (Stone, IAEA, INDC(NDS)-0833, 2021). A site's number counts its element's sites in the structure's order.", "Spin–orbit coupling is left out, which can move the gradients at and beside Hf. In our tests it moved some heavy elements' by next to nothing, and Bi's in Bi₂Se₃ by over half.", "The gradient at Ni is less sure than the known error says. In our repeats of gradients over 0.3 × 10²¹ V/m² that passed our other checks, our DFT code's and VASP's sizes differed by over a quarter at 17 of 48 sites of Ni and 12 of 44 of Ir, against 4% of all others.", "The gradients are those of the magnetic state, whose order, uneven filling of the orbitals or slight distortion can give a site a gradient or an asymmetry that the structure's symmetry forbids. Where it makes a site's atoms differ, the largest is given. An NQR line leaves out the hyperfine field of that order, which would split it.", "The remaining notes are on the crystal's structure and ground state.", "r²SCAN puts the magnetic metals Cr, Fe and Co too low in energy beside many of their compounds, so one that has been made can seem unstable, most of all where that element is among its competing phases.", "r²SCAN can give a metal moments that are too large, or that the real one lacks, and can choose the wrong order."], "caution": "Some of these results are doubtful; see the notes after them.", "values": {"sites": {"Hf1": {"Vzz_1e21_V_per_m2": 3.09, "asymmetry": 0.22, "Vzz_axis": "at right angles to c", "isotope": "177Hf", "quadrupole_coupling_size_MHz": 252, "highest_NQR_line_MHz": 53.8}, "Hf2": {"Vzz_1e21_V_per_m2": 3.09, "asymmetry": 0.02, "Vzz_axis": "at right angles to c", "isotope": "177Hf", "quadrupole_coupling_size_MHz": 252, "highest_NQR_line_MHz": 53.9}, "Hf3": {"Vzz_1e21_V_per_m2": 2.53, "asymmetry": 0.76, "Vzz_axis": "along c", "isotope": "177Hf", "quadrupole_coupling_size_MHz": 206, "highest_NQR_line_MHz": 41.5}, "Fe1": {"Vzz_1e21_V_per_m2": -0.38, "asymmetry": 0.12}, "Fe2": {"Vzz_1e21_V_per_m2": 0.63, "asymmetry": 0.86}, "Ni": {"Vzz_1e21_V_per_m2": 0.92, "asymmetry": 0.19, "isotope": "61Ni", "quadrupole_coupling_size_MHz": 3.61, "highest_NQR_line_MHz": 1.81}}}, "structure": {"cell": {"a": 3.146, "c": 15.725}, "sites": [["Hf", "1a", 0, 0, 0], ["Hf", "2g", 0, 0, 0.199], ["Hf", "2g", 0, 0, 0.3981], ["Fe", "2h", 0.5, 0.5, 0.1004], ["Fe", "2h", 0.5, 0.5, 0.3023], ["Ni", "1d", 0.5, 0.5, 0.5]], "relaxed_in": "r²SCAN", "starting_structure": "a calculated one from the Alexandria database"}, "ground_state": {"method": "r²SCAN", "program": "our DFT code", "energy_above_hull_meV_per_atom": 65, "magnetic_order": "antiferromagnetic"}, "notes_on_the_results": {"notes": ["At Hf1, a coarser mesh of k-points changes the gradient by 7%.", "At Hf2, a coarser mesh of k-points changes the gradient by 7%.", "At Hf3, a coarser mesh of k-points changes the gradient by 9%.", "At Fe1, Fe2 and Ni, a coarser mesh of k-points may change the gradient by up to a quarter, or by 0.04 × 10²¹ V/m² where it is small.", "Where the asymmetry is near 1, Vzz's sign and axis say little.", "The remaining notes are on the crystal's structure and ground state.", "In its magnetic order, a distortion strains the crystal by up to 0.8%, which is averaged out in the structure that is given."]}, "run_times": {"this_property": ["Our DFT code, r²SCAN single point with electric field gradients, 2 runs (20 atoms, spin-polarised): 76 s (312 k-points) and 3.4 min (588 k-points) on 16 vCPUs."]}}